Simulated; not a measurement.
{"formula": "CrNbVO6", "space_group": "P4_2nm", "property": "dielectric response", "method": {"name": "r²SCAN+U (U = 1 eV on Cr and 1 eV on V) finite displacements for the vibrations and the Born charges, by forces and Berry phases, and HSE06 perturbation theory for the electronic permittivity, at 0 K, in its magnetic order", "program": "dft", "known_error": "In our tests of this method on magnetic insulators in which HSE06 gave a value, most of them with a U, the electronic permittivity was typically 5% from the measured one (12 crystals, whose mean errors reached 10%), and the static one typically 7% (15, many measured at room temperature, whose mean errors reached 21%)."}, "notes": ["Perturbation theory here doesn't take r²SCAN with spin, so the electronic permittivity is HSE06's, on the same structure.", "The indices and the reflectance, at normal incidence, hold well below the gap and above the vibrations, and the polarisability is by Clausius and Mossotti's relation. A single permittivity is a mean over directions, and the single index and the reflectance follow from the mean electronic permittivity. The principal indices are listed lowest first, and the birefringence is their spread.", "Tensors have x along a and y in the plane of a and b, and a Born tensor is that of the atom at its site's listed position, with a row for each direction of the field. An element's sites are numbered in the structure's order.", "The listed frequencies are harmonic, at Γ and transverse, with each degenerate set given once, and a negative one is imaginary. Stability away from Γ wasn't calculated.", "The remaining notes are on the crystal's structure and ground state.", "In our tests on oxides, the gap in r²SCAN with a U missed measured ones by 0.5 eV on average, and was about as often too wide as too narrow.", "r²SCAN+U can choose the wrong magnetic order, or give one to a crystal that really has none."], "caution": "Some of these results are doubtful; see the notes after them.", "structure": {"cell": {"a": 4.583, "c": 8.994}, "sites": [["Cr", "2a", 0, 0, 0], ["Nb", "2a", 0, 0, 0.3363], ["V", "2a", 0, 0, 0.6684], ["O", "4c", 0.1927, 0.1927, 0.8305], ["O", "4c", 0.1971, 0.1971, 0.4987], ["O", "4c", 0.2053, 0.2053, 0.1662]], "relaxed_in": "r²SCAN+U (U = 1 eV on Cr and 1 eV on V)", "starting_structure": "a calculated one from the Alexandria database"}, "values": {"static_permittivity": null, "electronic_permittivity": 6.32, "ionic_permittivity": null, "refractive_index": 2.51, "principal_refractive_indices": [2.484, 2.484, 2.572], "birefringence": 0.088, "reflectance_below_the_gap": 0.186, "electronic_polarisability_Å3_per_formula_unit": 14.4, "static_permittivity_tensor": null, "electronic_permittivity_tensor": [[6.17, 0, 0], [0, 6.17, 0], [0, 0, 6.61]], "born_charges_e": [{"site": "Cr", "mean": 3.46, "tensor": [[3.36, -0.41, 0], [-0.41, 3.36, 0], [0, 0, 3.68]]}, {"site": "Nb", "mean": 8.14, "tensor": [[7.82, -0.78, 0], [-0.78, 7.82, 0], [0, 0, 8.78]]}, {"site": "V", "mean": 6.32, "tensor": [[6.27, -1.89, 0], [-1.89, 6.27, 0], [0, 0, 6.42]]}, {"site": "O1", "mean": -2.99, "tensor": [[-3.13, -1.86, -0.38], [-1.86, -3.13, -0.38], [-0.59, -0.59, -2.69]]}, {"site": "O2", "mean": -2.79, "tensor": [[-2.35, -1.08, -0.31], [-1.08, -2.35, -0.31], [-0.06, -0.06, -3.67]]}, {"site": "O3", "mean": -3.19, "tensor": [[-3.24, -2.11, 0.71], [-2.11, -3.24, 0.71], [0.31, 0.31, -3.08]]}], "infrared_active_frequencies_cm-1": [-87, 182, 196, 244, 273, 282, 316, 345, 350, 356, 388, 417, 453, 469, 493, 499, 523, 524, 594, 601, 688, 794], "permittivity_that_each_adds": null, "other_optical_frequencies_cm-1": [149, 175, 223, 260, 275, 350, 369, 390, 433, 455, 519, 578, 642, 728, 819], "highest_polar_longitudinal_frequency_cm-1": 826}, "ground_state": {"method": "r²SCAN+U", "program": "dft", "energy_above_hull_meV_per_atom": 9, "magnetic_order": "ferromagnetic"}, "notes_on_the_results": {"notes": ["The static permittivity is too unsure to count as a result. A vibration at Γ is imaginary, at 87i cm⁻¹, so in r²SCAN+U the crystal would distort, unless zero-point motion or heat holds it. The ions' response holds only at a minimum. Moving the atoms along the vibration at 87i cm⁻¹ would lower the space group to Cm or Pc, or further, depending on how its components are combined. From the electrons and the real vibrations alone, the static permittivity would be 50.1 in the plane of a and b and 47.2 along c, with a mean of 49.1. That leaves out a polar vibration that came out imaginary or at zero, so a real crystal's value may be far higher for a field along that vibration's dipole.", "The lowest optical vibration's kinetic energy is 57% Nb and 32% V, and the highest one's 98% O.", "Where the gap without exact exchange is narrow or closed, as it is here, HSE06's electronic permittivity can be far off.", "For comparison, the crystal was relaxed again and calculated wholly in PBEsol, with a U of 2.8 eV on Cr and 2.4 eV on V. Its volume there is 0.6% smaller. Its gap on the k-mesh is then 0.89 eV. That gives a mean electronic permittivity of 8.74 and no firm static one, with the lowest vibration at 57i cm⁻¹. That relaxation, and any run in PBEsol with phonons or Berry phases, count in this record's times, but not in its values."]}, "run_times": {"this_property": ["r²SCAN+U finite-difference Γ-point phonons with their ground state (18 atoms, 128 k-points, spin-polarised): 6.8 min on 16 vCPUs (Intel Xeon).", "r²SCAN+U single point with Berry-phase polarisation, 22 runs (18 atoms, 320 k-points, spin-polarised): 27 s to 2.5 min each on 16 vCPUs (Intel Xeon), summing to 24 min.", "HSE06 single point (18 atoms, 75 k-points, spin-polarised): 3.0 min on 16 vCPUs (Intel Xeon).", "HSE06 DFPT permittivity and Born charges with their ground state (18 atoms, 75 k-points, further k-points of its own for the field's response, spin-polarised): 6.8 min on 32 vCPUs (Intel Xeon).", "PBEsol+U single point, 6 runs (18 atoms, spin-polarised): from 11 s (36 k-points, light settings) to 37 s (256 k-points) on 4 vCPUs (AMD EPYC), summing to 2.0 min.", "PBEsol+U search for the lowest filling of the orbitals, 2 runs (18 atoms, 18 k-points, spin-polarised, light settings): 9 to 40 s each on 4 vCPUs (AMD EPYC).", "PBEsol+U relaxation (18 atoms, 100 k-points, spin-polarised, 7 steps): 14 s on 16 vCPUs (AMD EPYC).", "PBEsol+U single point with band energies (18 atoms, 192 k-points, bands at 73 k-points, spin-polarised): 19 s on 16 vCPUs (AMD EPYC).", "PBEsol+U single point with band energies, 2 runs (18 atoms, 192 k-points, spin-polarised): 34 s (bands at 7 k-points) and 40 s (bands at 18 k-points) on 4 vCPUs (AMD EPYC).", "PBEsol+U DFPT Γ-point phonons, permittivity and Born charges with their ground state (18 atoms, 128 k-points, further k-points of its own for the field's response, spin-polarised): 2.6 min on 16 vCPUs (Intel Xeon).", "Together these used 14 vCPU-hours."]}}